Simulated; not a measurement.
{"formula": "CrMnPd14", "space_group": "P4/mmm", "property": "Bader charges", "method": {"name": "r²SCAN, with Bader's analysis of the density", "program": "our DFT code", "known_error": "In our tests on over 100 crystals, our DFT code's and VASP's mean charges of an element differed by 0.01 e in the median, and by about 0.3 e at most, in perchlorates, where our DFT code's match a calculation with all the electrons."}, "notes": ["Sites are numbered by element in the order of the structure's list, and are given only where an element's atoms differ by 0.05 e or more.", "A Bader charge is not an oxidation state: in a salt it's usually smaller, and in an alloy it also counts how the atoms share the space.", "Our own script averages the atoms' charges, and gives any maximum of the density on a bond between two like atoms of a non-metal or metalloid to those atoms.", "Electrons between the atoms, as in an electride, count as an atom's unless the density has a maximum there.", "The remaining notes are on the crystal's structure and ground state.", "r²SCAN puts the magnetic metals Cr, Fe and Co too low in energy beside many of their compounds, so one that has been made can seem unstable, most of all where that element is among its competing phases.", "r²SCAN can give a metal moments that are too large, or that the real one lacks, and can choose the wrong order."], "values": {"mean_charges_e": {"Cr": 1.05, "Mn": 0.98, "Pd": -0.15}, "charges_of_unlike_sites_e": {"Pd1": -0.03, "Pd2": -0.02, "Pd3": -0.03, "Pd4": -0.27, "Pd5": -0.17}, "mean_basin_volumes_Å3": {"Cr": 10.5, "Mn": 10.6, "Pd": 15.5}}, "structure": {"cell": {"a": 5.512, "c": 7.823}, "sites": [["Cr", "1a", 0, 0, 0], ["Mn", "1c", 0.5, 0.5, 0], ["Pd", "1b", 0, 0, 0.5], ["Pd", "1d", 0.5, 0.5, 0.5], ["Pd", "2e", 0, 0.5, 0.5], ["Pd", "2f", 0, 0.5, 0], ["Pd", "8r", 0.2495, 0.2495, 0.2453]], "relaxed_in": "r²SCAN", "starting_structure": "a calculated one from the Alexandria database"}, "ground_state": {"method": "r²SCAN", "program": "our DFT code", "energy_above_hull_meV_per_atom": 2, "magnetic_order": "ferrimagnetic"}, "run_times": {"this_property": ["Our DFT code, r²SCAN single point with Bader charges (16 atoms, 864 k-points, spin-polarised): 84 s on 16 vCPUs (AMD EPYC)."]}}